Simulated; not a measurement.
{"formula": "Ti6Sn2O", "space_group": "I4/mmm", "property": "Bader charges", "method": {"name": "r²SCAN, with Bader's analysis of the density", "program": "our DFT code", "known_error": "In our tests on over 100 crystals, our DFT code's and VASP's mean charges of an element differed by 0.01 e in the median, and by about 0.3 e at most, in perchlorates, where our DFT code's match a calculation with all the electrons."}, "notes": ["Sites are numbered by element in the order of the structure's list, and are given only where an element's atoms differ by 0.05 e or more.", "A Bader charge is not an oxidation state: in a salt it's usually smaller, and in an alloy it also counts how the atoms share the space.", "Our own script averages the atoms' charges, and gives any maximum of the density on a bond between two like atoms of a non-metal or metalloid to those atoms.", "Electrons between the atoms, as in an electride, count as an atom's unless the density has a maximum there.", "The values leave out spin–orbit coupling.", "The remaining notes are on the crystal's structure and ground state.", "r²SCAN can give a metal moments that are too large, or that the real one lacks, and can choose the wrong order."], "values": {"mean_charges_e": {"Ti": 0.82, "Sn": -1.7, "O": -1.53}, "charges_of_unlike_sites_e": {"Ti1": 0.87, "Ti2": 0.8}, "mean_basin_volumes_Å3": {"Ti": 13.1, "Sn": 28.4, "O": 10.5}}, "structure": {"cell": {"a": 5.788, "c": 8.705}, "sites": [["Ti", "4e", 0, 0, 0.2465], ["Ti", "8h", 0.2619, 0.2619, 0], ["Sn", "4d", 0, 0.5, 0.25], ["O", "2a", 0, 0, 0]], "relaxed_in": "r²SCAN", "starting_structure": "a calculated one from the Alexandria database"}, "ground_state": {"method": "r²SCAN", "program": "our DFT code", "energy_above_hull_meV_per_atom": 63, "magnetic_order": "antiferromagnetic"}, "notes_on_the_results": {"notes": ["The remaining notes are on the crystal's structure and ground state.", "The crystal's relaxation began in space group Fm-3m with 9 atoms in the primitive cell, and didn't keep that symmetry.", "The crystal lies 63 meV per atom above another structure of this formula, one built by analogy with a form of Ti₆Pb₂O, in space group P-3m1."]}, "run_times": {"this_property": ["Our DFT code, r²SCAN single point with Bader charges (18 atoms, 432 k-points, spin-polarised): 70 s on 16 vCPUs (AMD EPYC)."]}}